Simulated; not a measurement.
{"formula": "FeIrGa", "space_group": "P-62m", "property": "magnetic ground state among collinear orders", "method": {"name": "r²SCAN", "program": "dft", "known_error": "On metals of V to Ni other than oxides and halides in our tests, it told rightly whether a magnet has a net moment or is an antiferromagnet in 82 of 96, made strong magnets' net moments 14% too large on average, and gave moments to 13 of 22 that have no magnetic order. Its competing phases and elements may have used any of our builds. Put on one zero, their energies agreed within 0.13 meV per atom in nine of ten, but about one magnetic run in fifty ended in another state."}, "notes": ["The moments are spins alone, and a site's is that within a sphere whose radius is about 0.4 of its atom's shortest bond.", "A label such as Ir1 counts that element's sites, in the structure's order.", "The values with spin–orbit coupling rest on a further run, with no atom moved and the spins started along c. All the others leave it out.", "Moments that are too large can reverse the polarisation's sign, as they do in iron.", "r²SCAN puts the magnetic metals Cr, Fe and Co too low in energy beside many of their compounds, so one that has been made can seem unstable, most of all where that element is among its competing phases.", "In our tests r²SCAN made most magnetic metals' net moments too large, a few by over half. A weak moment can be several times too large, and even a large one may not be real."], "caution": "Some of these results are doubtful; see the notes after them.", "structure": {"cell": {"a": 7.158, "c": 2.84}, "sites": [["Fe", "3f", 0.3751, 0, 0], ["Ir", "1a", 0, 0, 0], ["Ir", "2d", "1/3", "2/3", 0.5], ["Ga", "3g", 0.7049, 0, 0.5]], "relaxed_in": "r²SCAN", "starting_structure": "a calculated one from the Alexandria database"}, "values": {"magnetic_order": "ferromagnetic", "kind_of_order_is_decided_in_this_method": true, "net_moment_μB_per_formula_unit": 3.44, "magnetisation_T": 0.95, "site_moments_μB": {"Fe": 3.22, "Ir1": 0.23, "Ir2": 0.45, "Ga": -0.04}, "spin_polarisation_at_fermi_level_percent": -23, "with_spin_orbit": {"sizes_of_spin_moments_μB": {"Fe": 3.21, "Ir": {"from": 0.23, "to": 0.44}}, "net_spin_moment_μB_per_formula_unit": 3.42}, "without_it_on_the_same_k_points": {"sizes_of_spin_moments_μB": {"Fe": 3.21, "Ir": {"from": 0.24, "to": 0.45}}, "net_spin_moment_μB_per_formula_unit": 3.43}, "list_of_orders": [{"order": "parallel spins", "energy_meV_per_magnetic_atom": 0}, {"order": "spins opposed in half of the Fe–Fe pairs at 2.84 Å, none at 3.90 Å and none at 4.65 Å", "energy_meV_per_magnetic_atom": 69}, {"order": "spins opposed in none of the Fe–Fe pairs at 2.84 Å, 2/3 at 3.90 Å and none at 4.65 Å", "energy_meV_per_magnetic_atom": 73}, {"order": "spins opposed in all of the Fe–Fe pairs at 2.84 Å, 2/3 at 3.90 Å and none at 4.65 Å", "energy_meV_per_magnetic_atom": 76}]}, "ground_state": {"method": "r²SCAN", "program": "dft", "energy_above_hull_meV_per_atom": 83}, "notes_on_the_results": {"notes": ["By their coarse meshes of k-points, the list's energies can be several meV off.", "The polarisation is averaged over about 0.1 eV, and is negative since it favours the minority spin.", "This is the lowest state found from 11 collinear starts. The list's distances and energies, per Fe, are from rougher runs with fewer k-points, on the structure relaxed from parallel spins. With the two compared states relaxed and with the full k-points, the best other state (spins opposed in all of the pairs at 2.84 Å, 2/3 at 3.90 Å and none at 4.65 Å) lies 68 meV per Fe higher. The list leaves out further states, from +80 up."]}}